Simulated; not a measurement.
{"formula": "TiPtGe", "space_group": "F-43m", "property": "surface energy and band edges", "of": {"face": "(1 0 0)", "termination": "half a plane of Pt, with TiGe at 1.49 Å beneath it as cut"}, "method": {"name": "r²SCAN on a slab, with HSE06 for the band edges that are marked so", "program": "dft", "known_error": "In our tests on ten faces, ionisation energies were on average 0.4 eV off in HSE06 and 0.8 in r²SCAN, and up to 1.1 and 1.7 too low (MgO), and seven faces' affinities 0.3 and 0.4 eV off on average, and up to 0.9 and 1.2; the surface energy is untested."}, "notes": ["The band edges given are the crystal's own.", "The surface stress is rough: in our test on one face of a metal, it went from 0.8 to 1.9 N/m with the mesh and the thickness.", "The cut leaves half of one plane on each side, and a face that ends in a whole plane can have very different values.", "The cut breaks 11.3 Pt–Ge (2.58 Å), 11.3 Ti–Ge (2.97 Å) and 11.3 Ti–Pt (2.58 Å) bonds per nm², for the two new faces together.", "The slab is bare and stoichiometric. A learned potential (PET-OMat) chose its cut and starting positions, from which r²SCAN relaxed it, with its middle held. A reconstruction may have been missed.", "The remaining notes are on the crystal's structure and ground state.", "In an intermetallic compound, boride, carbide or silicide of a transition metal, the gap in r²SCAN can be too wide as well as too narrow.", "With spin–orbit coupling a gap in r²SCAN is usually too narrow, so it needn't be nearer the real one than the gap without."], "caution": "Some of these results are doubtful; see the notes after them.", "values": {"surface_energy_J_per_m2": 2.17, "ionisation_energy_eV": 4.79, "electron_affinity_eV": 3.7, "ionisation_energy_hse06_eV": 4.96, "electron_affinity_hse06_eV": 3.33, "work_function_eV": 4.24, "gap_at_face_eV": 0.0, "tensile_surface_stress_averaged_over_directions_N_per_m": 2.4, "outer_atoms_move_out_from_slab_middle_A": {"Pt": -0.36}}, "structure": {"cell": {"a": 5.948}, "sites": [["Ti", "4a", 0, 0, 0], ["Pt", "4c", 0.25, 0.25, 0.25], ["Ge", "4b", 0.5, 0.5, 0.5]], "relaxed_in": "r²SCAN", "starting_structure": "a calculated one from the Materials Project", "slab": {"atoms": 42, "thickness_A": 20.8, "surface_cell": {"a": 5.95, "b": 5.95, "gamma": 90.0}}}, "ground_state": {"method": "r²SCAN", "program": "dft", "energy_above_hull_meV_per_atom": 0, "magnetic_order": "none"}, "notes_on_the_results": {"notes": ["The face has states of its own at the Fermi level. Moments or a larger reconstruction could open a gap and lower the energy.", "HSE06 was run on a mesh that is coarse for a slab with no gap, so its band edges are less sure.", "The values leave out spin–orbit coupling, which takes the crystal's gap from 1.09 to 0.96 eV, and can move both band edges.", "Another cut of this face gives 2.27 J/m², as the mean of its two sides."]}, "run_times": {"this_property": ["The learned potential PET-OMat, first guess at the structure, which DFT may not use (3 atoms): 10 s on 4 vCPUs (AMD EPYC).", "The learned potential PET-OMat, screening and relaxations of candidate slabs, 3 runs (at most 128 atoms): from 31 s (1 face) to 95 s (7 faces) on 16 vCPUs (AMD EPYC), summing to 2.8 min.", "r²SCAN single point, 17 runs: from 8 s (3 atoms, 175 k-points) to 98 s (6 atoms, 2,200 k-points) on 4 vCPUs (Intel Xeon), summing to 9.8 min.", "r²SCAN single point, 4 runs (cell with vacuum): from 14 s (30 atoms, 35 k-points) to 1.8 min (42 atoms, 100 k-points) on 16 vCPUs, summing to 4.2 min.", "r²SCAN relaxation in a fixed cell, 3 runs (cell with vacuum): from 25 s (15 atoms, 16 k-points, 4 steps) to 58 s (21 atoms, 12 k-points, 7 steps) on 4 vCPUs (Intel Xeon), summing to 2.1 min.", "r²SCAN relaxation in a fixed cell, 7 runs (cell with vacuum): from 13 s (30 atoms, 9 k-points, 5 steps) to 95 s (42 atoms, 49 k-points, 3 steps) on 16 vCPUs (Intel Xeon), summing to 4.8 min.", "r²SCAN single point with band energies, 4 runs (cell with vacuum): from 19 s (21 atoms, 49 k-points, bands at 16 k-points) to 1.9 min (42 atoms, 100 k-points, bands at 28 k-points) on 16 vCPUs (Intel Xeon), summing to 5.5 min.", "r²SCAN single point with band energies, 2 runs (3 atoms, bands at 1 k-point): 5 s (5×5×5 k-mesh) and 6 s (7×7×7 k-mesh) on 4 vCPUs (Intel Xeon).", "HSE06 single point with band energies (3 atoms, 7×7×7 k-mesh, bands at 3 k-points): 14 s on 16 vCPUs (AMD EPYC).", "HSE06 single point, 4 runs (cell with vacuum): from 48 s (15 atoms, 25 k-points) to 3.4 min (30 atoms, 16 k-points) on 16 vCPUs (Intel Xeon), summing to 6.9 min.", "Together these used 7.3 vCPU-hours.", "These runs were for 4 cuts of its faces together."]}}